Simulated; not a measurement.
{"formula": "Ba2SrIr3O12", "space_group": "Cm", "property": "altermagnetism and spin splitting", "method": {"name": "r²SCAN", "program": "dft", "known_error": "Its classing of a given order agreed with a second analysis for all 137 antiferromagnets in our tests, so it is as sure as the calculated order and structure."}, "notes": ["These values belong to the calculated collinear order, which may well not be the real one, and another order would have others.", "The values leave out spin–orbit coupling.", "The remaining notes are on the crystal's structure and ground state.", "The crystal's structure is within 0.1 Å of space group C2/m.", "Without a U, r²SCAN can turn an insulating oxide or halide with moments into a metal.", "The magnetic orders were compared without spin–orbit coupling, which is strong on Ir, and can change which is lowest.", "r²SCAN can give a metal moments that are too large, or that the real one lacks, and can choose the wrong order."], "caution": "The crystal's structure or ground state is in some doubt; see the notes after the results.", "structure": {"cell": {"a": 12.23, "b": 7.218, "c": 6.731, "beta": 123.08}, "sites": [["Ba", "2a", 0, 0, 0], ["Ba", "2a", 0.2471, 0, 0.8291], ["Sr", "2a", 0.6228, 0, 0.4138], ["Ir", "2a", 0.6236, 0, 0.9153], ["Ir", "4b", 0.3735, 0.25, 0.4165], ["O", "2a", 0.2987, 0, 0.3315], ["O", "2a", 0.4797, 0, 0.9218], ["O", "2a", 0.7677, 0, 0.9101], ["O", "2a", 0.9485, 0, 0.5018], ["O", "4b", 0.0567, 0.3044, 0.6739], ["O", "4b", 0.1892, 0.305, 0.1595], ["O", "4b", 0.3195, 0.2752, 0.6261], ["O", "4b", 0.425, 0.2269, 0.2033]], "relaxed_in": "r²SCAN", "starting_structure": "a calculated one from the Alexandria database"}, "values": {"is_altermagnet": false, "largest_spin_moment_within_a_sphere_μB": 0.47}, "ground_state": {"method": "r²SCAN", "program": "dft", "energy_above_hull_meV_per_atom": 34, "magnetic_order": "antiferromagnetic", "kind_of_order_is_decided_in_this_method": false}, "notes_on_the_results": {"notes": ["In the calculated order, spins are parallel out to 6.11 Å, and opposed in all of the Ir2–Ir2 pairs at 6.15 Å and in all at 6.73 Å. An element's sites are numbered as they come in the structure. The real crystal's pattern can be another.", "It isn't an altermagnet, since a translation takes one spin's atoms to the other's, which makes the two spins' bands the same at every k-point. None of the orders that were searched is one.", "The remaining notes are on the crystal's structure and ground state.", "The crystal's relaxation began in space group R-3m with 18 atoms in the primitive cell, and didn't keep that symmetry.", "The magnetic order is undecided, since a start with parallel spins from this structure ends lower.", "Against the structure on which the magnetic orders were first compared, the lowest one's relaxation strains the crystal by up to 4.3% and shifts atoms by up to 0.68 Å.", "Relaxed from the crystal's structure, a start with parallel spins ends as low or lower, so the magnetic order is in doubt."]}}